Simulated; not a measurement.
{"material": "amorphous SiO₂/largely crystalline HfO₂ with an oxide layer of 50% Mo and 50% Zr", "family": "dipole layers between amorphous silica and largely crystalline hafnia", "design": {"dopant": "Zr", "codopant": "Mo", "share": 50}, "added_cations_1e14_per_cm2": {"Mo": 3.63, "Zr": 3.63}, "method": "Learned potentials made this structure. NEP89 quenched the two films, and PET-MAD relaxed them, and then, with every mass set to 25 u, melted the middle of the stack at 5000 K, held it at 3200 K for 4.5 ps, cooled it to 1400 K in 9 ps and then to 100 K, and relaxed it. r²SCAN at 500 eV (PAW, Γ point, dipole correction) then relaxed it for up to 12 steps, towards 0.12 eV/Å. Atoms tagged 0 stayed where the potentials put them, and those tagged 2 moved as one body. The undoped stacks' and crystalline oxides' values were calculated beforehand in the DFT code, with the same PAW files. A threshold shift is the vacuum step of a blank, which is the same stack with a layer of HfO₂, less this stack's.", "check_against_measurements": "This method missed its check: for six elements, differences between mean shifts were 0.32 V off, where 0.25 was allowed and predicting no change gives 0.44. That supports a large change's direction, and not its size. The other quantities are unchecked. No measured shift was compared for Mo. No measured shift was compared for Zr.", "limits": "There is no silicon channel, gate metal or fixed charge, and the layer was put at the interface by hand. The potentials have no explicit long-range electrostatics. PET-MAD's energies favour large dipoles more than r²SCAN's do, so it probably exaggerates differences between layers. The slab's free faces can set its gap. The melt's height is fixed by an assumed volume for each oxide, which the added thickness mostly repeats.", "note": "This is one small glass. Its step scatters from glass to glass by 0.6 to 1.2 V, depending on the layer, so only the mean of many is a prediction. A state's shares are as the DFT code divides it among the atoms, and another division would give other shares.", "zero_of_the_shifts": "The blank only adds HfO₂ to HfO₂, which should shift nothing, yet its vacuum step lies 0.26 ± 0.05 V from that of the stack with no layer, for an unknown cause. So the zero of these shifts is unsure by about that much, and those from the blank were mostly more negative than the measured ones. This layer's mean shift is negative from the blank and positive from the stack with no layer, so the calculation doesn't show which way it moves a threshold.", "threshold_shift_of_all_cells_V": {"mean": -0.153, "standard_error": 0.071, "cells": 123, "mean_from_the_stack_with_no_layer": 0.115}, "r2SCAN": {"vacuum_step_hafnia_less_silica_eV": -1.308, "slab_gap_eV": 2.445, "highest_filled_state_shares": {"Si": 0.0, "O": 0.95, "Hf": 0.02, "Zr": 0.02, "Mo": 0.01}, "lowest_empty_state_shares": {"Si": 0.0, "O": 0.36, "Hf": 0.01, "Zr": 0.04, "Mo": 0.59}, "threshold_shift_V": -0.834, "largest_force_left_eV_per_angstrom": 0.339, "dopants": {"Mo": {"effective_coordination_number": 4.44, "oxygen_bond_angstrom": 1.835, "share_of_its_oxygens_on_Si": 0.21, "share_of_its_oxygens_on_Hf": 0.32}, "Zr": {"effective_coordination_number": 5.15, "oxygen_bond_angstrom": 2.068, "share_of_its_oxygens_on_Si": 0.24, "share_of_its_oxygens_on_Hf": 0.48}}, "Si_O_Si_bridges": 44, "oxygens_on_one_Si": 8, "O_O_bonds": 0}, "structure_from_the_learned_potentials": {"cell_angstrom": [10.5, 10.5, 30.0], "elements": "Si Si O O O Si O Si Si O O Si O O Si O O O O O O Si O O Si Si Si Si O O O Si O O O O Si O Si O O O O O Si O O O Si O O Si O Si O O Si O O O Si O Si O O O O O Si O Si O Hf O Hf O O O O O O O O O Hf Hf Hf Hf O O O O O O O Hf Hf Hf O O O O O Hf Hf O O O O Hf O Hf O O O Hf O Hf Hf O Hf O O Hf O O O O Hf Hf Hf O Hf O O O O O Hf O Hf O O O O Zr O Zr O O O Mo Mo O Zr O O O O O O Mo O O O O O Zr O Mo O O", "tags": "1101001110111000010010110100001001100010000000110111110001011111001110111111111111212121212221121122212222212222121221221212122121211121211112221111111111111111111111111111", "positions_angstrom": [[6.112, 5.393, 12.518], [5.666, 7.494, 9.546], [6.332, 1.3, 5.257], [7.573, 6.213, 16.113], [5.314, 8.679, 8.464], [4.929, 1.329, 6.11], [4.652, 1.805, 12.048], [7.132, 3.481, 10.292], [10.202, 0.944, 14.335], [9.841, 3.925, 6.984], [8.104, 2.644, 11.3], [6.441, 2.802, 14.356], [0.987, 3.106, 11.538], [1.359, 10.039, 5.503], [8.41, 9.022, 7.451], [3.289, 8.158, 5.684], [5.456, 6.79, 6.48], [5.836, 2.552, 9.865], [3.045, 9.826, 7.696], [9.927, 9.384, 7.022], [4.391, 6.606, 10.041], [8.284, 3.799, 7.445], [3.087, 2.538, 10.024], [9.184, 3.444, 17.279], [10.483, 0.13, 6.148], [8.204, 7.743, 13.219], [7.74, 1.018, 6.031], [6.879, 6.454, 7.174], [4.402, 2.863, 6.19], [0.426, 1.409, 7.019], [9.424, 0.782, 12.904], [3.821, 6.833, 6.463], [3.861, 0.31, 5.42], [0.651, 7.802, 18.91], [2.975, 0.647, 13.727], [8.003, 7.577, 6.846], [0.567, 2.962, 7.41], [3.082, 6.84, 7.941], [1.7, 3.4, 10.117], [7.867, 2.301, 7.018], [8.279, 9.181, 9.043], [9.19, 0.723, 5.277], [6.716, 6.516, 8.794], [3.444, 5.372, 5.836], [4.472, 10.071, 8.47], [1.948, 3.514, 6.836], [7.083, 1.619, 13.468], [4.358, 0.245, 9.944], [2.856, 9.693, 6.066], [9.198, 4.348, 14.383], [6.498, 4.777, 11.051], [3.355, 5.744, 9.122], [6.399, 8.285, 10.734], [3.862, 1.934, 13.453], [8.104, 3.951, 9.037], [0.556, 2.949, 9.028], [3.469, 4.04, 6.786], [8.699, 8.416, 11.808], [7.447, 10.14, 6.813], [7.298, 8.727, 14.28], [8.053, 1.295, 12.209], [2.839, 0.985, 16.304], [1.288, 3.375, 13.108], [7.296, 3.121, 15.692], [3.98, 4.497, 8.291], [5.157, 0.792, 7.644], [2.147, 5.018, 9.963], [7.544, 0.144, 11.171], [4.494, 1.807, 10.433], [7.414, 4.981, 6.75], [7.793, 9.138, 10.636], [9.214, 0.982, 15.627], [7.644, 6.558, 20.617], [5.211, 6.509, 17.207], [7.705, 1.245, 20.586], [8.064, 0.091, 18.665], [5.858, 7.976, 20.996], [7.65, 8.008, 19.184], [1.934, 7.265, 14.828], [0.629, 10.345, 19.05], [4.154, 8.021, 19.11], [9.323, 2.662, 21.053], [2.393, 9.628, 24.735], [6.686, 8.766, 16.904], [2.391, 2.944, 23.209], [2.256, 3.899, 19.392], [5.89, 8.193, 23.215], [9.458, 9.165, 19.31], [4.141, 6.789, 22.729], [9.387, 5.429, 20.892], [9.392, 9.624, 24.74], [7.64, 9.311, 22.922], [2.39, 1.568, 24.682], [9.468, 7.951, 21.011], [5.404, 3.833, 17.406], [4.143, 0.278, 24.306], [2.38, 9.227, 19.183], [9.408, 3.953, 19.433], [2.391, 6.818, 24.684], [0.641, 9.311, 22.919], [0.644, 6.79, 22.728], [10.17, 5.726, 16.495], [0.641, 4.061, 22.916], [5.891, 2.944, 23.209], [7.642, 0.277, 24.308], [2.389, 4.376, 24.736], [7.639, 6.791, 22.728], [2.452, 0.091, 20.754], [4.14, 1.54, 22.725], [7.642, 5.528, 24.308], [0.644, 1.539, 22.724], [9.391, 2.944, 23.209], [2.496, 6.218, 17.38], [5.892, 4.372, 24.738], [3.873, 9.104, 15.005], [4.141, 5.528, 24.31], [7.642, 1.54, 22.725], [5.884, 9.079, 19.126], [0.642, 5.527, 24.307], [9.392, 6.814, 24.682], [0.659, 1.213, 20.613], [4.142, 4.062, 22.921], [2.405, 2.621, 21.057], [9.391, 8.194, 23.213], [5.981, 2.638, 21.097], [4.144, 9.314, 22.918], [9.391, 1.564, 24.678], [4.267, 2.564, 19.281], [2.392, 8.194, 23.212], [4.175, 1.163, 20.655], [0.642, 0.278, 24.305], [0.73, 10.173, 14.589], [4.1, 6.608, 20.628], [2.858, 3.55, 17.458], [5.891, 9.622, 24.743], [5.977, 0.084, 20.505], [9.392, 4.374, 24.736], [2.349, 7.963, 20.965], [5.944, 3.991, 19.496], [4.065, 0.05, 18.723], [0.653, 6.535, 20.585], [5.892, 1.562, 24.676], [7.642, 4.062, 22.919], [5.888, 6.813, 24.684], [6.299, 4.178, 13.565], [2.89, 5.86, 13.79], [3.851, 5.047, 15.287], [4.316, 1.935, 17.327], [2.924, 3.263, 13.329], [4.589, 5.94, 12.685], [5.882, 5.456, 20.908], [4.092, 5.246, 17.075], [8.81, 4.718, 15.962], [7.651, 5.112, 19.105], [1.036, 7.315, 16.606], [1.998, 9.108, 16.982], [4.91, 2.253, 14.695], [9.374, 0.089, 20.854], [0.554, 2.339, 14.104], [9.401, 8.438, 16.893], [1.168, 4.958, 13.388], [2.511, 10.055, 15.301], [0.588, 5.078, 19.098], [0.594, 2.598, 19.197], [9.273, 7.402, 14.382], [7.23, 6.507, 12.854], [2.37, 5.423, 20.864], [7.973, 1.595, 17.113], [7.599, 2.584, 19.052], [7.925, 8.014, 15.924], [4.128, 5.115, 19.176], [6.083, 1.105, 17.003]]}, "structure_after_r2SCAN": {"cell_angstrom": [10.5, 10.5, 30.0], "elements": "Si Si O O O Si O Si Si O O Si O O Si O O O O O O Si O O Si Si Si Si O O O Si O O O O Si O Si O O O O O Si O O O Si O O Si O Si O O Si O O O Si O Si O O O O O Si O Si O Hf O Hf O O O O O O O O O Hf Hf Hf Hf O O O O O O O Hf Hf Hf O O O O O Hf Hf O O O O Hf O Hf O O O Hf O Hf Hf O Hf O O Hf O O O O Hf Hf Hf O Hf O O O O O Hf O Hf O O O O Zr O Zr O O O Mo Mo O Zr O O O O O O Mo O O O O O Zr O Mo O O", "tags": "1101001110111000010010110100001001100010000000110111110001011111001110111111111111212121212221121122212222212222121221221212122121211121211112221111111111111111111111111111", "positions_angstrom": [[6.146, 5.33, 12.457], [5.667, 7.495, 9.544], [6.332, 1.3, 5.257], [7.822, 6.081, 15.98], [5.314, 8.679, 8.464], [4.929, 1.329, 6.11], [4.856, 1.737, 11.972], [7.134, 3.426, 10.247], [10.427, 0.9, 14.177], [9.841, 3.925, 6.984], [8.145, 2.608, 11.226], [6.55, 2.726, 14.253], [1.029, 3.227, 11.569], [1.359, 10.039, 5.503], [8.41, 9.022, 7.451], [3.289, 8.158, 5.684], [5.456, 6.79, 6.48], [5.858, 2.511, 9.758], [3.045, 9.826, 7.696], [9.927, 9.384, 7.022], [4.392, 6.608, 10.031], [8.284, 3.799, 7.445], [3.106, 2.554, 10.064], [9.453, 3.353, 16.985], [10.483, 0.13, 6.148], [8.267, 7.65, 13.08], [7.74, 1.018, 6.031], [6.879, 6.454, 7.174], [4.402, 2.863, 6.19], [0.426, 1.409, 7.019], [9.615, 0.791, 12.749], [3.821, 6.833, 6.463], [3.861, 0.31, 5.42], [0.891, 7.72, 18.687], [3.375, 0.19, 13.496], [8.003, 7.577, 6.846], [0.567, 2.962, 7.41], [3.082, 6.84, 7.941], [1.708, 3.421, 10.12], [7.867, 2.301, 7.018], [8.279, 9.181, 9.043], [9.19, 0.723, 5.277], [6.716, 6.516, 8.794], [3.444, 5.372, 5.836], [4.472, 10.071, 8.47], [1.948, 3.514, 6.836], [7.235, 1.551, 13.401], [4.33, 0.235, 9.932], [2.856, 9.693, 6.066], [9.289, 4.27, 14.039], [6.462, 4.696, 10.998], [3.356, 5.746, 9.115], [6.399, 8.283, 10.738], [4.032, 1.642, 13.361], [8.104, 3.951, 9.037], [0.556, 2.949, 9.028], [3.469, 4.04, 6.786], [8.763, 8.335, 11.688], [7.447, 10.14, 6.813], [7.42, 8.637, 14.153], [8.19, 1.265, 12.132], [3.255, 0.474, 15.988], [1.505, 3.369, 13.122], [7.501, 3.059, 15.519], [3.98, 4.497, 8.291], [5.157, 0.792, 7.644], [2.136, 5.033, 9.928], [7.614, 0.101, 11.163], [4.527, 1.798, 10.389], [7.414, 4.981, 6.75], [7.808, 9.107, 10.609], [9.417, 0.82, 15.445], [7.916, 6.462, 20.336], [5.362, 6.509, 16.767], [7.985, 1.176, 20.321], [8.311, 0.005, 18.442], [6.152, 7.884, 20.722], [7.944, 7.935, 18.953], [1.783, 7.608, 14.732], [0.927, 10.252, 18.796], [4.472, 7.927, 18.834], [9.614, 2.587, 20.76], [2.689, 9.547, 24.442], [6.92, 8.669, 16.731], [2.687, 2.863, 22.916], [2.521, 3.829, 19.026], [6.186, 8.112, 22.922], [9.73, 9.108, 19.086], [4.437, 6.709, 22.436], [9.663, 5.332, 20.613], [9.688, 9.543, 24.446], [7.937, 9.231, 22.629], [2.686, 1.487, 24.388], [9.761, 7.864, 20.752], [5.632, 3.808, 17.04], [4.439, 0.198, 24.013], [2.716, 9.17, 18.942], [9.676, 3.872, 19.138], [2.687, 6.738, 24.391], [0.937, 9.23, 22.626], [0.94, 6.71, 22.435], [10.471, 5.559, 16.076], [0.937, 3.981, 22.623], [6.187, 2.864, 22.916], [7.938, 0.196, 24.014], [2.685, 4.296, 24.442], [7.936, 6.711, 22.435], [2.746, 0.041, 20.501], [4.436, 1.46, 22.432], [7.938, 5.447, 24.015], [0.94, 1.459, 22.43], [9.688, 2.863, 22.916], [2.699, 6.018, 17.181], [6.189, 4.292, 24.445], [3.996, 8.453, 14.5], [4.437, 5.447, 24.017], [7.939, 1.459, 22.431], [6.183, 9.022, 18.873], [0.938, 5.446, 24.014], [9.688, 6.734, 24.389], [0.958, 1.147, 20.324], [4.438, 3.981, 22.628], [2.704, 2.571, 20.727], [9.688, 8.113, 22.92], [6.254, 2.573, 20.799], [4.44, 9.233, 22.625], [9.687, 1.483, 24.384], [4.573, 2.476, 18.932], [2.688, 8.114, 22.919], [4.467, 1.126, 20.354], [0.938, 0.198, 24.012], [0.98, 10.151, 14.371], [4.389, 6.515, 20.326], [3.102, 3.355, 17.118], [6.187, 9.541, 24.45], [6.264, 0.021, 20.251], [9.688, 4.294, 24.443], [2.644, 7.877, 20.681], [6.202, 3.902, 19.174], [4.344, -0.043, 18.492], [0.926, 6.427, 20.329], [6.188, 1.481, 24.383], [7.938, 3.981, 22.626], [6.185, 6.732, 24.391], [6.276, 4.111, 13.511], [3.052, 6.293, 13.721], [3.911, 5.064, 14.98], [4.471, 1.738, 16.96], [3.028, 2.875, 13.281], [4.677, 5.999, 12.592], [6.152, 5.358, 20.598], [4.365, 5.152, 16.733], [9.04, 4.612, 15.661], [7.924, 5.037, 18.81], [1.198, 7.162, 16.655], [2.37, 8.879, 16.826], [5.056, 2.071, 14.627], [9.665, 0.023, 20.601], [0.671, 2.359, 14.089], [9.638, 8.311, 16.717], [1.61, 4.966, 13.44], [2.725, 9.557, 14.964], [0.826, 5.021, 18.778], [0.87, 2.525, 18.896], [9.37, 7.293, 14.197], [7.317, 6.394, 12.758], [2.653, 5.336, 20.524], [8.208, 1.507, 16.889], [7.878, 2.516, 18.782], [8.156, 7.894, 15.755], [4.425, 5.04, 18.84], [6.325, 1.038, 16.814]]}, "run_times": ["melt and quench of 2 cells with the learned potential PET-MAD, 64 runs (172 atoms): 2,144 to 6,633 s each on 4 vCPUs (AMD EPYC, Intel Xeon).", "r²SCAN relaxation, 127 runs (172 atoms): 118 to 975 s each on 16 vCPUs (AMD EPYC, Intel Xeon).", "HSE06 single point, 4 runs (172 atoms): 532 to 841 s each on 16 vCPUs (AMD EPYC)."]}